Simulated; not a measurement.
{"title": "Diffusion of Ni through Ti₅Si₃, by Ti vacancies", "series": ["Guests in Ti₅Si₃, on the Ti site", "Ni in silicides, on a metal's site"], "method": "Plane-wave PAW DFT in our DFT code, in a neutral periodic cell of the ideal crystal, of fixed size, at 0 K, with no zero-point energy or spin–orbit coupling. The learned potential PET-OMat-S 1.0 proposed starting structures, and gives none of the values. r²SCAN relaxed them with quicker settings: a 2×2×2 k-mesh, a smearing of 0.2 eV, coarser grids, larger cores for a host's late metals, and plane waves that fade out around 390 eV. r²SCAN's energies are single points at those structures, on a 5×5×5 mesh (interpolated from a coarser one) with that cutoff at 510 eV and a search for lower electronic and magnetic states, and are extrapolated from a smearing of 0.1 eV to none. PBEsol, RPBE and optB86b-vdW gave single points on the coarse mesh, with spin only where r²SCAN has moments and with those structures stretched to each one's own lattice, and take r²SCAN's correction for the mesh.", "search": "The potential found 21 forms and tried 97 paths between them. r²SCAN then made 15 relaxations, screened the saddles that could matter by single points, and made 6 climbing-image elastic bands, from bent starts. No saddle's vibrations were calculated. The search allows one vacancy, within 5.7 Å of the guest, and at most one host atom on a wrong site, so it leaves out clusters of vacancies. This is diffusion through the perfect lattice, while in a real film grain boundaries are often much faster.", "definitions": "The migration barrier is the highest saddle of the lowest path found on which the guest can travel without end, over the defect's lowest form. The pair has to travel as a whole, so the vacancy must also get round the guest, or leave it and come back. A binding energy is positive where the two attract. The activation energies are the highest saddle over the lone guest on its site, with and without the cost of making the vacancy, and hold at low temperature while few guests are paired. But where a vacancy costs less than the binding energy, most guests on these sites are paired in equilibrium, so the one with equilibrium vacancies counts from the pair, and equals the migration barrier. Clusters aren't allowed for. A guest that prefers another sort of site has to pay that difference too. A removed host atom goes to a reservoir at either of two limits. Each is where the host meets that pure element (hexagonal close-packed Ti; diamond-cubic Si) or, if that comes first, where the other element's vacancies cost nothing. Each method has its own limits, which are named as in r²SCAN. These are outer bounds, which ignore antisites, the host's other compounds and any that the guest would form. A relaxation volume is by how much the defect would swell the crystal at a fixed shape (which the bulk modulus also assumes), and directions are on the conventional cell's three axes.", "known_errors": "Against measurements, the main method's activation energies with equilibrium vacancies, taken at a pure element's chemical potential or midway between the two and not at these records' narrower limits, were 51% off on average (2.25 eV, and at worst 101% too high, for Mo in MoSi₂) for 10 cases in TiC, ZrC, NbC, NiAl, MoSi₂, TiSi₂, CoSi₂ and TiN, and 9 were too high. That misses our mark for the values. The other functionals erred alike. The cell's size and the search's limits explain a part. The rest, which wasn't tested, is probably that real samples are off stoichiometry, and diffuse by clusters of defects or along boundaries. So diffusion in a real film may be many decades faster. The barrier wasn't checked apart from the other terms. In tests, a final mesh 1.6 times as dense moved 9 barriers by 0.01 eV on average (0.4% of their size, and 0.03 eV at most), and 21 vacancies' formation energies by 0.03 eV on average (1.4% of their size, and 0.13 eV at most). Cells of twice the size moved 14 barriers by 0.09 eV on average (3.0% of their size, and 0.39 eV at most), and 12 vacancies' formation energies by 0.07 eV on average (2.3% of their size, and 0.29 eV at most). VASP in our DFT code's place moved 7 barriers by 0.01 eV on average (0.3% of their size, and 0.02 eV at most), and 4 vacancies' formation energies by 0.01 eV on average (0.3% of their size, and 0.02 eV at most). The search can miss a lower path or form. Of 53 routes that a test searched again, twice as hard and with other potentials, 4 ended with a saddle or a resting form over 0.1 eV lower, and 2 with one that much higher, by up to 23% of the barrier. Binding energies are less sure in proportion. The denser mesh moved 7 of them by 0.03 eV on average (9% of their size, and 0.06 eV at most), and the larger cells moved 10 by 0.04 eV (10%, and 0.14 eV at most).", "doubts": ["Some of these results are doubtful; see the notes after them."], "host": {"name": "Ti₅Si₃", "structure": "Mn₅Si₃ type", "space_group": "P6_3/mcm (193)", "r²SCAN lattice constants, Å": [7.444, 7.444, 5.113], "r²SCAN bulk modulus, GPa": 148, "supercell": "144 sites, at least 12.89 Å from their images", "formation energy, eV per atom": {"r²SCAN": -0.81, "PBEsol": -0.84, "RPBE": -0.75, "optB86b-vdW": -0.78}, "r²SCAN chemical potentials, in eV from the pure elements'": {"Ti-rich": {"Ti": 0.0, "Si": -2.17}, "Si-rich": {"Ti": -1.3, "Si": 0.0}}}, "values": {"migration barrier, eV": {"r²SCAN": 2.54, "PBEsol": 2.49, "RPBE": 2.34, "optB86b-vdW": 2.4}, "vacancy's formation energy, eV": {"against pure Ti": {"r²SCAN": 2.87, "PBEsol": 3.0, "RPBE": 2.67, "optB86b-vdW": 2.83}, "Ti-rich": {"r²SCAN": 2.87, "PBEsol": 3.0, "RPBE": 2.67, "optB86b-vdW": 2.83}, "Si-rich": {"r²SCAN": 1.56, "PBEsol": 1.66, "RPBE": 1.47, "optB86b-vdW": 1.58}}, "activation energy with equilibrium vacancies, eV": {"Ti-rich": {"r²SCAN": 5.29, "PBEsol": 5.41, "RPBE": 4.95, "optB86b-vdW": 5.16}, "Si-rich": {"r²SCAN": 3.99, "PBEsol": 4.07, "RPBE": 3.75, "optB86b-vdW": 3.92}}, "binding energy of the lowest pair, eV": {"r²SCAN": 0.11, "PBEsol": 0.09, "RPBE": 0.06, "optB86b-vdW": 0.07}, "activation energy at a fixed concentration of vacancies, eV": {"r²SCAN": 2.43, "PBEsol": 2.41, "RPBE": 2.28, "optB86b-vdW": 2.33}, "the path's highest hop that moves the guest": {"in which": "the guest moves 3.04 Å", "its top over the lowest pair, eV": {"r²SCAN": 1.75, "PBEsol": 1.82, "RPBE": 1.55, "optB86b-vdW": 1.68}}, "directions": "That barrier is for travel along [0 0 1] or any equivalent. No way in all three dimensions was established. A vacancy that goes further than 5.7 Å from the guest wasn't tried, and might open more directions at that barrier.", "agreement": "r²SCAN, PBEsol, RPBE and optB86b-vdW put the migration barrier from 2.34 to 2.54 eV, a spread of 8% of r²SCAN's value."}, "rates": {"about": "Each is log₁₀ of a rate in s⁻¹, as ν exp(−E/kT) with that functional's energy. ν is 4.3 THz, the frequency in a sine-shaped well of the limiting hop's r²SCAN height, length and mass. That leaves out the entropy and the number of equivalent hops, which can add two or more decades, and an error of 0.1 eV is 0.75 decades at 400 °C.", "one pair's passages over the highest saddle": {"100 °C": {"r²SCAN": -21.6, "PBEsol": -21.0, "RPBE": -19.0, "optB86b-vdW": -19.8}, "400 °C": {"r²SCAN": -6.4, "PBEsol": -6.0, "RPBE": -4.9, "optB86b-vdW": -5.4}, "800 °C": {"r²SCAN": 0.7, "PBEsol": 0.9, "RPBE": 1.6, "optB86b-vdW": 1.3}}}, "the lowest form, in r²SCAN": {"form": "The guest is on a site of Ti, 0.03 Å from its centre. Empty site: Ti (5.0 Å from the guest).", "guest's nearest atoms' distances, Å": {"Ti": [2.54, 2.54, 3.11, 3.12, 3.12, 3.14, 3.15, 3.15], "Si": [2.54, 2.54, 2.56, 2.57, 2.57, 2.58]}, "guest's moment, μB": -0.02, "relaxation volume, Å³": -13.3, "atoms around the guest (x y z from it, Å)": "Ti 0.00 -0.03 2.54; Si 0.77 2.10 1.20; Si -0.78 2.10 -1.21; Ti 0.00 -0.03 -2.54; Si -2.22 -0.41 1.20; Si 2.21 -0.43 -1.23; Si 1.46 -1.76 1.17; Si -1.45 -1.75 -1.20; Ti 1.87 2.12 -1.30; Ti 2.79 0.52 1.29; Ti -1.88 2.13 1.29; Ti -2.81 0.53 -1.30; Ti 0.91 -2.72 -1.29; Ti -0.92 -2.72 1.29"}, "the highest saddle, in r²SCAN": {"on a hop in which": "an atom of Ti moves 3.22 Å", "that atom's nearest atoms' distances, Å": {"Si": [2.5, 2.51], "Ti": [2.73, 2.73], "Ni": [3.23]}, "guest's nearest atoms' distances, Å": {"Si": [2.4, 2.4, 2.54, 2.54, 2.89, 2.9], "Ti": [2.54, 2.55, 2.96, 2.96]}, "guest's moment, μB": 0.04, "relaxation volume, Å³": -5.1, "atoms around the guest (x y z from it, Å)": "Si 2.03 -0.26 -1.25; Si 1.24 -1.63 1.25; Si 0.56 2.21 1.12; Si -1.64 -1.59 -1.12; Ti -0.26 0.11 -2.53; Ti -0.23 0.17 2.53; Si -0.90 2.32 -1.47; Si -2.46 -0.39 1.47; Ti 2.59 0.66 1.28; Ti 0.72 -2.57 -1.27; Ti 1.69 2.28 -1.30; Ti -1.13 -2.61 1.31; Ti -2.80 1.61 0.00"}, "path": {"about": "Energies here are r²SCAN's with the quicker settings, over form A, which is the lowest with the final ones. These hops can be repeated without end, and each round advances the guest by 2.56 Å along [0 0 1] on average.", "forms": {"A": {"energy, eV": 0.0, "form": "The guest is on a site of Ti, 0.03 Å from its centre. Empty site: Ti (5.0 Å from the guest)."}, "B": {"energy, eV": 0.5, "form": "The guest is on a site of Ti, 0.22 Å from its centre. Empty site: Ti (3.0 Å from the guest)."}, "C": {"energy, eV": 0.63, "form": "The guest is on a site of Ti, 0.05 Å from its centre. Empty site: Ti (3.1 Å from the guest)."}}, "hops": [{"from": "B", "to": "B", "in which": "an atom of Ti moves 2.28 Å", "top, eV": 2.0}, {"from": "B", "to": "C", "in which": "the guest moves 3.04 Å", "top, eV": 1.77}, {"from": "C", "to": "C", "in which": "an atom of Ti moves 3.22 Å", "top, eV": 2.56}, {"from": "C", "to": "B", "in which": "the guest moves 3.04 Å", "top, eV": 1.77}]}, "notes_on_the_results": {"doubts": ["The search for lower electronic and magnetic states of the lone guest didn't finish, so its energy is from a run without it."]}, "run_times": ["r²SCAN relaxation of the perfect supercell, in our DFT code (144 atoms): 132 s on 16 vCPUs (AMD EPYC).", "r²SCAN single points at the full cutoff, on the fine mesh with a search for lower electronic states, and on the coarse mesh, in our DFT code, 8 runs (143 to 144 atoms): 2,150 to 9,309 s each on 32 vCPUs (AMD EPYC, AMD EPYC 9755, Intel Xeon).", "single points in PBEsol, RPBE, optB86b-vdW, in our DFT code, 3 runs (143 to 144 atoms): 245 to 2,859 s each on 8 vCPUs (AMD EPYC, Intel Xeon).", "relaxations of a reference crystal or molecule in each functional, in our DFT code, 8 runs (1 to 16 atoms): 6 to 43 s each on 8 vCPUs (AMD EPYC).", "a search for forms and paths with the learned potential PET-OMat-S 1.0, which only proposes structures (143 atoms): 691 s on 8 vCPUs (Intel Xeon).", "a stretch of the search for the lowest path, which is many r²SCAN relaxations and elastic bands, in our DFT code, 9 runs (143 atoms): 7 to 6,506 s each on 16 vCPUs (AMD EPYC, Intel Xeon).", "r²SCAN single points at the full cutoff, on the fine mesh with a search for lower electronic states, and on the coarse mesh, in our DFT code (143 atoms): 218 s on one H100.", "single points in PBEsol, RPBE, optB86b-vdW, in our DFT code (143 atoms): 348 s on one H100.", "a search for single sites' forms with the learned potential PET-OMat-S 1.0, which only proposes structures, 2 runs (143 to 144 atoms): 95 to 348 s each on 4 vCPUs (AMD EPYC, Intel Xeon).", "r²SCAN relaxations of one site, in our DFT code, 2 runs (143 to 144 atoms): 584 to 1,267 s each on 8 vCPUs (AMD EPYC)."]}